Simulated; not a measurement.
{"formula": "BaSm2PdO5", "space_group": "P4/mbm", "property": "lattice thermal conductivity", "of": {"temperature_K": 300}, "method": {"name": "the phonons' Boltzmann equation with three-phonon, four-phonon and isotope scattering, and wave-like tunnelling between branches, on forces from r²SCAN", "program": "Our DFT code, phono3py 4.13 and FourPhonon 1.3, with our own scripts for the force constants", "known_error": "In our test of r²SCAN near 300 K on 44 crystals that are bonded in three dimensions, it lay typically 13% above single crystals' measured values and 50% above polycrystals', and one in ten was off by a factor of 2."}, "notes": ["The conductivity is a mean over directions, for the perfect lattice as it is at 0 K, whether or not that survives to this temperature.", "The force constants were fitted to the forces in 66 randomly displaced supercells, with Born charges found by perturbation theory in our DFT code with r²SCAN.", "The strongest bonds set the cubic forces' share, which says little of a loosely held atom.", "The carriers' medians are weighted by the heat that each mode carries, and that of the free path needn't be the product of the other two. These medians follow whichever modes still carry the heat, so more scattering can raise them.", "Branches are counted from the lowest at each wavevector.", "The phonons' mesh has 441 wavevectors, and a listed mode's share of the heat is that of all its equivalent wavevectors together. The modes nearest Γ also stand for the longer waves that the mesh misses, so their shares, and those of the lowest frequencies, depend on the mesh.", "Tunnelling between branches is in the conductivity, and is left out of the shares of the heat and of the medians.", "The 4f levels of Sm, which scatter phonons and hold heat in a real crystal, are left out.", "Wavevectors q are in the reciprocal axes of the conventional cell.", "Our tests of these vibrations against measurement had no crystal with a partly filled 4f shell in the core.", "The remaining notes are on the crystal's structure and ground state.", "Sm is calculated as trivalent, with its 4f electrons held in the core, so their moment and levels are left out. Its PAW file is pslibrary's, regenerated with an added f projector that was set by agreement with VASP.", "Sm's empty 4f level may really lie below the conduction band, and narrow the gap.", "The gap in r²SCAN is usually too narrow, unless a real 4f level lies inside it."], "values": {"conductivity_W_per_m_K": 3.2, "conductivity_by_axis_W_per_m_K": {"a": 3.0, "b": 3.0, "c": 3.6}, "isotopically_pure_conductivity_W_per_m_K": 3.3, "conductivity_in_100_nm_grains_W_per_m_K": 2.6, "conductivity_by_axis_within_one_100_nm_grain_W_per_m_K": {"a": 2.5, "b": 2.5, "c": 2.9}, "frequency_below_which_heat_is_carried_in_100_nm_grains_cm-1": {"50%": 81, "90%": 321}, "percent_of_heat_by_the_lowest_three_branches_in_100_nm_grains": 48, "lattice_thermal_diffusivity_mm2_per_s": 1.3, "isochoric_heat_capacity_MJ_per_m3_K": 2.4, "heat_carriers": {"median_free_path_nm": 12, "median_speed_km_per_s": 2.5, "median_lifetime_ps": 5.2, "percent_of_heat_capacity_that_carries_half_the_heat": 1.4}, "frequency_below_which_heat_is_carried_cm-1": {"50%": 61, "90%": 275}, "percent_of_heat_by_frequency_cm-1": {"0 to 50": 40, "50 to 100": 24, "100 to 150": 13, "150 to 200": 7, "200 to 250": 5, "250 to 300": 3, "300 to 350": 2, "350 to 400": 2, "over 400": 5}, "percent_of_heat_by_branch": {"1": 16, "2": 21, "3": 21, "4": 1, "5": 2, "6": 1, "7 to 54": 38}, "modes_that_carry_the_most_heat": [{"branch": 3, "at": "q = (1/7, 0, 0)", "equivalent_wavevectors": 4, "frequency_cm-1": 37, "speed_km_per_s": 5.0, "lifetime_ps": 18, "percent_of_heat": 4.6}, {"branch": 2, "at": "q = (1/7, 0, 1/9)", "equivalent_wavevectors": 8, "frequency_cm-1": 29, "speed_km_per_s": 2.9, "lifetime_ps": 31, "percent_of_heat": 4.3}, {"branch": 3, "at": "q = (1/7, 0, 1/9)", "equivalent_wavevectors": 8, "frequency_cm-1": 48, "speed_km_per_s": 4.8, "lifetime_ps": 11, "percent_of_heat": 4.1}, {"branch": 3, "at": "q = (0, 0, 1/9)", "equivalent_wavevectors": 2, "frequency_cm-1": 36, "speed_km_per_s": 5.6, "lifetime_ps": 31, "percent_of_heat": 4.0}, {"branch": 2, "at": "q = (1/7, 0, 0)", "equivalent_wavevectors": 4, "frequency_cm-1": 22, "speed_km_per_s": 3.0, "lifetime_ps": 34, "percent_of_heat": 3.2}, {"branch": 3, "at": "q = (1/7, 1/7, 1/9)", "equivalent_wavevectors": 8, "frequency_cm-1": 61, "speed_km_per_s": 4.5, "lifetime_ps": 7.5, "percent_of_heat": 2.2}, {"branch": 1, "at": "q = (1/7, 0, 1/9)", "equivalent_wavevectors": 8, "frequency_cm-1": 27, "speed_km_per_s": 2.8, "lifetime_ps": 17, "percent_of_heat": 2.2}, {"branch": 2, "at": "q = (1/7, 1/7, 1/9)", "equivalent_wavevectors": 8, "frequency_cm-1": 36, "speed_km_per_s": 2.9, "lifetime_ps": 18, "percent_of_heat": 2.1}], "heat_capacity_weighted_anharmonic_linewidth_percent_of_frequency": 2.8, "cubic_forces_at_classical_thermal_displacements_percent_of_harmonic": 15, "four_phonon_percent_of_heat_carrying_phonons_scattering": 10, "tunnelling_percent_of_conductivity": 13}, "structure": {"cell": {"a": 6.665, "c": 5.894}, "sites": [["Ba", "2a", 0, 0, 0], ["Sm", "4h", 0.1727, 0.6727, 0.5], ["Pd", "2d", 0, 0.5, 0], ["O", "2b", 0, 0, 0.5], ["O", "8k", 0.3592, 0.8592, 0.2534]], "relaxed_in": "r²SCAN", "starting_structure": "a measured one from the Crystallography Open Database"}, "ground_state": {"method": "r²SCAN", "program": "our DFT code", "energy_above_hull_meV_per_atom": 0, "magnetic_order_without_4f_moments": "none"}, "notes_on_the_results": {"notes": ["The conductivity would be 10% higher without four-phonon scattering, and unchanged in the relaxation-time approximation.", "Our own correction for the longest sound waves, which phono3py's mesh samples poorly, gives 11% of the conductivity.", "The grains' walls are taken to scatter every phonon. The conductivity in grains includes 0.43 W/(m K) of tunnelling, which was calculated again with the walls' scattering added to the modes' widths. The values by axis within one grain include tunnelling.", "Tunnelling isn't calculated again for the mean values without four-phonon scattering and with one isotope of each element, but is held at 0.42 W/(m K).", "By the fitted force constants, the lowest optical mode at Γ is 82 cm⁻¹, moving the atoms mostly perpendicular to c, with 100% of its kinetic energy on Sm; and the lowest mode of the waves that double the cell, at X, is 61 cm⁻¹, moving the atoms mostly along c, with 49% of its kinetic energy on Ba and 37% on Sm. A mode can be low because its atoms are heavy, so these shares needn't show which atom is held most loosely.", "A separate calculation of its harmonic spectrum, by frozen waves, found no imaginary mode at its own wavevectors."]}, "run_times": {"this_property": ["Drawing of randomly displaced supercells: 2 s on 4 vCPUs (AMD EPYC).", "Our DFT code, r²SCAN single point, 64 runs: from 10 s (72 atoms, 4 k-points) to 29 s (90 atoms, 2×2×2 k-mesh) on 16 vCPUs (AMD EPYC), summing to 18 min.", "Our DFT code, r²SCAN single point, 6 runs (54 atoms): from 21 s (4 k-points) to 33 s (6 k-points) on 4 vCPUs (AMD EPYC), summing to 2.7 min.", "Our DFT code, r²SCAN DFPT permittivity and Born charges with their ground state (18 atoms, 54 k-points, 96-point k-mesh for the field's response in a reduced basis): 2.4 min on 16 vCPUs (AMD EPYC).", "phono3py and FourPhonon, phonon Boltzmann transport with three-phonon scattering and randomly sampled four-phonon processes, after a fit of force constants to given forces (18 atoms, 441 three-phonon q-points): 2.9 min on 16 vCPUs (AMD EPYC).", "Together these used 6.3 vCPU-hours."]}}